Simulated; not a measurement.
{"material": "amorphous As₂₆S₇₄", "family": "chalcogenide glasses", "design": {"Ge": 0, "As": 26, "Sb": 0, "Si": 0, "Ga": 0, "chalcogens": {"S": 100}}, "nominal_atomic_percent": {"As": 26, "S": 74.0}, "method": "A learned potential (a NEP fitted to r²SCAN-D3) cooled 16 melts of about 400 atoms from 1400 K at 0.5 K/ps in LAMMPS. The melts were cooled under 0.1 GPa, which was then released. The densities and neighbours are the potential's, at 300 K, over the 16 that stayed amorphous. The mean coordination counts an atom's neighbours, which lie within 1.18 times the sum of the covalent radii. The neighbours are counted in the same way. The rest are means over small cells, which the potential quenched faster. r²SCAN-D3 in the DFT code relaxed the atoms without spin, in a cell whose volume the potential had set, and HSE06 was run on the result. A gap lies between a cell's highest filled and lowest empty levels at Γ. The gap without tail states leaves about four orbitals per hundred atoms out of each band. The formation energy is from the elements' crystals, with no correction. The quench is many orders of magnitude faster than any real melt's, and the glass has no hydrogen or pores, so a deposited film may be denser or lighter. This composition may crystallise or unmix when it is really melted. In tests r²SCAN-D3 lowered the potential's resting cells by 20 to 75 meV/atom, so the potential's structures are approximate.", "check_against_measurements": {"summary": "This method's density was compared with 44 bulk chalcogenide glasses. It was 5% low on average and 12% low at worst, and a change between any two was off by 4.4% (root mean square). Between like glasses of one series it did no better than keeping the volume of an atom constant. The error follows the composition, for a reason that is unchecked. Ge–As–Se glasses with at most 25% Ge and at least 60% Se were 6 to 10% too light and GeS₂ 12%, while selenides with 33 to 40% Ge were within 2%, glasses with Ga within about 3%, and tellurides 0 to 5% too light. The number density is the same quantity over the known mean mass, so it has the same errors. No deposited film was compared, and nor was any gap, formation energy or coordination number.", "properties": {"density": {"bar": "met", "least_change_taken_as_resolved": "13%"}, "number density": {"bar": "met", "least_change_taken_as_resolved": "13%"}}}, "density_g_per_cm3": {"mean": 2.623, "standard_error": 0.007}, "atoms_per_nm3": {"mean": 36.568, "standard_error": 0.104}, "mean_coordination": {"mean": 2.258, "standard_error": 0.001}, "formation_energy_ev_per_atom": {"mean": -0.011, "standard_error": 0.004}, "r2scan_gap_ev": {"mean": 1.413, "standard_error": 0.236}, "r2scan_gap_without_tail_states_ev": {"mean": 2.205, "standard_error": 0.024}, "hse06_gap_ev": {"mean": 2.012, "standard_error": 0.282}, "hse06_gap_without_tail_states_ev": {"mean": 2.882, "standard_error": 0.025}, "each_glass_density_g_per_cm3": [2.613, 2.648, 2.656, 2.637, 2.603, 2.596, 2.579, 2.631, 2.559, 2.633, 2.662, 2.614, 2.628, 2.608, 2.647, 2.661], "neighbours": {"As": {"As": {"number": 0.005, "distance_angstrom": 2.623}, "S": {"number": 3.005, "distance_angstrom": 2.295}}, "S": {"As": {"number": 1.056, "distance_angstrom": 2.295}, "S": {"number": 0.939, "distance_angstrom": 2.059}}}, "small_cells": {"asked": 6, "relaxed": 6, "with_hse06": 6, "whose_relaxation_ended_early": 0, "with_crystalline_order": 0}, "run_times": ["a learned potential's quench at 0.5 K/ps in LAMMPS, 4 melts to a run, 4 runs (400 atoms): 4,756 to 5,339 s each on 4 vCPUs (AMD EPYC).", "a learned potential's quench of 6 small cells in LAMMPS (78 atoms): 179 s on 4 vCPUs (Intel Xeon).", "r²SCAN-D3 relaxation, 6 runs (77 to 78 atoms): 71 to 403 s each on 16 vCPUs (AMD EPYC, Intel Xeon).", "r²SCAN-D3 single point, 6 runs (77 to 78 atoms): 5 to 17 s each on 16 vCPUs (AMD EPYC, Intel Xeon).", "HSE06 single point, 6 runs (77 to 78 atoms): 16 to 35 s each on 16 vCPUs (AMD EPYC, Intel Xeon)."]}